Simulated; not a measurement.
{"formula": "TaMnRuSi", "space_group": "F-43m", "property": "Mössbauer parameters", "of": {"nucleus": "99Ru"}, "method": {"name": "r²SCAN", "program": "dft", "known_error": "In our tests its isomer shifts missed 11 measured ones by 0.06 mm/s on average, of a range of 1.9."}, "notes": ["The parameters are for atoms at rest. Velocities are for the γ ray of 89.4 keV.", "The isomer shift is against Ru metal, from the density at the nucleus by a straight line that is fitted to the measured shifts of 11 sites. Four of those are complex ions, which we calculated in salts of our own choice.", "The values leave out spin–orbit coupling."], "caution": "The crystal's structure or ground state is in some doubt; see the notes after the results.", "structure": {"cell": {"a": 5.964}, "sites": [["Ta", "4a", 0, 0, 0], ["Mn", "4c", 0.25, 0.25, 0.25], ["Ru", "4d", 0.75, 0.75, 0.75], ["Si", "4b", 0.5, 0.5, 0.5]], "relaxed_in": "r²SCAN", "starting_structure": "a calculated one from the Open Quantum Materials Database"}, "values": {"sites": {"Ru": {"isomer_shift_mm_per_s": -0.22, "quadrupole_coupling_mm_per_s": 0}}}, "ground_state": {"method": "r²SCAN", "program": "dft", "energy_above_hull_meV_per_atom": 83, "magnetic_order": "none"}, "notes_on_the_results": {"notes": ["By Löwdin's projections, Ru's d orbitals hold 7.47 electrons. These counts move charge from anions to cations, so they compare only between sites with like neighbours, and to about 0.03 electron.", "The remaining notes are on the crystal's structure and ground state.", "The ground state's bands, in r²SCAN, touch or overlap only slightly, and that functional can close a real gap."]}, "run_times": {"this_property": ["r²SCAN single point with electric field gradients, 2 runs (4 atoms): 18 s (19×19×19 k-mesh) and 37 s (27×27×27 k-mesh) on 4 vCPUs (AMD EPYC).", "r²SCAN single point (4 atoms, 16×16×16 k-mesh): 14 s on 4 vCPUs (AMD EPYC).", "Together these used 4.6 vCPU-minutes."]}}